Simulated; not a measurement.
{"formula": "Cu2AuSiSe4", "space_group": "I-42m", "property": "relaxed structure and formation energy", "method": {"name": "r²SCAN", "program": "dft", "known_error": "On compounds other than oxides and halides in our tests, it missed measured formation enthalpies by 0.06 eV per atom and volumes by 1.6% on average. Its competing phases and elements may have used any of our builds. Put on one zero, their energies agreed within 0.13 meV per atom in nine of ten, but about one magnetic run in fifty ended in another state."}, "notes": ["A learned potential took the relaxation's first steps, and DFT finished it. No distortion of lower symmetry was looked for, except any that an order of spins or orbitals brings, so the crystal may be unstable against one.", "The values with spin–orbit coupling rest on a further run, with no atom moved. All the others leave it out.", "The hull is built from a list of measured and predicted phases of these elements, in the same method. Most of those were relaxed by a learned potential and then loosely by DFT, which in a few left the potential's cell as it was.", "In our tests the cohesive energies of 22 transition metals missed by 0.4 eV per atom on average, and a compound carries its elements' errors in proportion.", "The states at the Fermi level are averaged over about 0.1 eV.", "The formation energy is relative to fcc Cu, fcc Au, diamond Si and trigonal Se.", "Our list of phases has no other structure of this formula, so none was compared."], "structure": {"cell": {"a": 5.702, "c": 10.682}, "sites": [["Cu", "4d", 0, 0.5, 0.25], ["Au", "2a", 0, 0, 0], ["Si", "2b", 0, 0, 0.5], ["Se", "8i", 0.2287, 0.2287, 0.3709]], "relaxed_in": "r²SCAN", "before_relaxation": {"source": "a calculated one from the Alexandria database", "space_group": "I-42m", "cell": {"a": 5.756, "c": 10.833}, "sites": [["Cu", "4d", 0, 0.5, 0.25], ["Au", "2a", 0, 0, 0], ["Si", "2b", 0, 0, 0.5], ["Se", "8i", 0.229, 0.229, 0.3707]]}}, "values": {"formation_energy_eV_per_atom": -0.271, "energy_above_hull_meV_per_atom": 57, "cohesive_energy_eV_per_atom": 3.52, "band_gap_eV": 0.0, "states_at_fermi_level_per_eV_per_atom": 0.77, "unenhanced_sommerfeld_coefficient_mJ_per_K2_per_mol_of_atoms": 1.83, "density_g_per_cm3": 6.39, "volume_Å3_per_atom": 21.71, "magnetic_order": "none", "formation_energy_with_spin_orbit_eV_per_atom": -0.267, "band_gap_with_spin_orbit_eV": 0.0, "states_at_fermi_level_with_spin_orbit_per_eV_per_atom": 0.77, "dimensions_of_bonding": 3, "is_polar": false, "nearest_neighbours_Å": {"Si–Se": 2.3, "Cu–Se": 2.4, "Au–Se": 2.59}, "neighbours": {"Cu": "4 Se at 2.40 Å [CuSe₄ tetrahedron, angles 107 to 115°]", "Au": "4 Se at 2.59 Å [AuSe₄ tetrahedron, angles 107 to 116°]", "Si": "4 Se at 2.30 Å [SiSe₄ tetrahedron]", "Se": "1 Si at 2.30 Å, 2 Cu at 2.40 Å and 1 Au at 2.59 Å"}, "shortest_distances_of_other_pairs_Å": {"Cu–Au": 3.91, "Cu–Si": 3.91}, "lowest_mixture_of_other_formulas": [{"formula": "Cu3SiSe4", "space_group": "I-42m", "share_of_atoms": 0.667, "formation_energy_eV_per_atom": -0.36, "structure_is_from": "OQMD"}, {"formula": "AuSe", "space_group": "C2/m", "share_of_atoms": 0.167, "formation_energy_eV_per_atom": -0.132, "structure_is_from": "the Materials Project"}, {"formula": "SiSe2", "space_group": "P2_1/c", "share_of_atoms": 0.125, "formation_energy_eV_per_atom": -0.526, "structure_is_by_analogy": true}, {"formula": "Au", "share_of_atoms": 0.042}], "energy_above_that_mixture_meV_per_atom": 57}, "notes_on_the_results": {"notes": ["Through its 4 Se, Cu shares corners with 4 Cu (Cu–Se–Cu 114°), 4 Au and 4 Si. Through its 4 Se, Au shares corners with 8 Cu and 4 Si. Through its 4 Se, Si shares corners with 8 Cu and 4 Au.", "The SiSe₂ in the mixture lies 9 meV per atom below a measured form, which is in space group Ibam (COD 2107125).", "No lower state came from starting with parallel or opposed spins."]}, "run_times": {"relaxation_and_ground_state": ["The learned potential PET-MAD, first guess at the structure, which DFT may not use (8 atoms): 15 s on 4 vCPUs (AMD EPYC).", "r²SCAN single point, 10 runs: from 9 s (8 atoms, 6×6×6 k-mesh, light settings) to 37 s (16 atoms, 100 k-points, spin-polarised, light settings) on 4 vCPUs (AMD EPYC), summing to 3.4 min.", "r²SCAN single point, 2 runs (16 atoms, 108 k-points, spin-polarised, light settings): 16 to 19 s each on 16 vCPUs (AMD EPYC).", "r²SCAN relaxation (8 atoms, 245 k-points, 5 steps): 30 s on 4 vCPUs (AMD EPYC).", "r²SCAN single point with band energies (8 atoms, 245 k-points, bands at 114 k-points): 33 s on 4 vCPUs (AMD EPYC).", "r²SCAN single point with density of states (8 atoms, 5×5×5 k-mesh, 10×10×10 k-mesh for the density of states): 22 s on 4 vCPUs (AMD EPYC).", "r²SCAN+SOC single point with density of states (8 atoms, 5×5×5 k-mesh, 10×10×10 k-mesh for the density of states): 25 s on 16 vCPUs (AMD EPYC).", "Together these used 36 vCPU-minutes."]}}